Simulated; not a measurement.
{"fragment": "CH3", "formula": "CH3", "covered_by": "Br*, 10 in the cell, or 7.2 a nm²", "face": "Al₃Ta(110)", "about": "Part of a network of reactions for the thermal atomic layer deposition of Al3Ta on itself. The slab was cut from the crystal at rev-vdW-DF2's lattice (a = 3.846, c = 8.550 Å), and is 8.1 Å thick, with its lowest 57% of atoms held and Al outermost. In rev-vdW-DF2 it had the lowest surface energy of 23 endings of 9 low-index faces that aren't polar, each in its smallest cell, at chemical potentials midway between those of the film's equilibria with its two neighbouring solids. In rev-vdW-DF2's tests of this slab with Cl, CO and an adatom, a finer k-mesh than the energies' moved an energy of adsorption by up to 0.01 eV (0.7%), a wider cell (where the site was the same) by 0.01 eV (0.6%), and more held layers by 0.04 eV (2.3%), where the percentages are of those energies' mean size.", "method": "Plane-wave PAW DFT in our DFT code. rev-vdW-DF2 made the structures and vibrations, from starts that learned potentials proposed, and r²SCAN+rVV10, optB88-vdW and RPBE are single points on those structures. optB88-vdW is close kin to rev-vdW-DF2, so their agreement shows little. RPBE has no dispersion, so it binds large fragments too weakly, to the slab and to each other. A star marks what is adsorbed. Energies are electronic, with no zero-point energy unless they say so. PET-MAD ran with D3 dispersion. The slab is Al66Ta18, with its lowest 48 atoms held, in a cell of 1.40 nm² by 25 Å, with a dipole correction. Its k-mesh is 2×2 shifted for structures and 3×3 for energies, which are extrapolated from a Gaussian smearing of 0.2 eV. Each energy had a search for lower electronic states. rev-vdW-DF2's also tested for a magnet, and the other methods have spin only where it found one. In a bond or a structure the slab's atoms are marked (s) and the layer's (l), and z is from the slab's highest atom under the layer alone. Atoms count as bonded within 1.22 times the sum of their covalent radii plus 0.1 Å, and hollows of different stacking aren't told apart. Wavenumbers are with the slab held still, so by the reduced mass the stretch of a bond to one of its atoms is too low, by up to about half where that atom is much the lighter. The layer is held still too, so the stretch of a heavy atom's bond to one of its light atoms can be several times too low. The layer's copies are spectators, and whatever the equation names is added to them. Every structure has that same count, which stay whole on the slab but are arranged anew, and its energy is taken against the layer alone, as its own search arranged it, which needn't be the lowest way. What is added can squeeze the spectators into the rest of a small cell, which can cost more than on a wide face at this coverage. Only a metal atom that is added, bare or in a complex, may bond to spectators, and not if one of its ligands is their like. Any other bond to one counts as another species, and so as another step. Whether such a layer would form, or last at a process's temperature, isn't tested here.", "the_layer_alone_in_rev-vdW-DF2": {"copies_by_their_bonds": {"Br to 2 Al": 8, "Br to 2 Al and 1 Ta": 1, "Br to 1 Al": 1}, "it_rebuilds_the_face": "It moves atoms of the slab by up to about 1.6 Å."}, "known_errors": ["Against 9 binding energies of H, O and small molecules on Ru, Rh and Ir, derived from measurements, the mean absolute error was 0.33 eV (29% of the mean size) in rev-vdW-DF2, 0.49 (43%) in r²SCAN+rVV10, 0.33 (29%) in optB88-vdW and 0.29 (25%) in RPBE. In rev-vdW-DF2, all of them were too strong. RPBE's error is mostly that of NH₃ and two alkanes, which it binds too weakly or not at all. In rev-vdW-DF2, 7 differences between them of over 0.2 eV (0.61 on average) were 25% off, and 100% had the right sign. So rev-vdW-DF2 missed our pass mark (0.2 eV and 25%, with differences under 50% off and 85% right in sign). Trends between faces are barely tested. No measured case had a halogen, a precursor or a large ligand, or was on Mo or a compound.", "That check is of clean faces. Among spectators only two values were checked, water's binding among O on Ru and CO's barrier to burning among O on Rh (with 0.44 of a layer, against the measured 0.5), and the mean absolute error was 0.18 eV (20% of the mean size) in rev-vdW-DF2, 0.33 (37%) in r²SCAN+rVV10, 0.18 (21%) in optB88-vdW and 0.27 (30%) in RPBE. These are too few for a pass.", "A lower arrangement may exist. A fragment that is no step's reactant has seldom had such a start.", "Of 161 random states and tops on covered faces, a search twice as long from another seed found one lower by over 0.1 eV for 29 (18%), by 1.12 eV at most, and only a higher one for 25. It found one for 1 of the 2 that had none.", "In 14 random cases with no spin in the narrower cells, VASP's r²SCAN+rVV10 gave the saddles' heights over their two ends within 0.008 eV of this program's on average (1.0% of their mean size), and 0.04 eV at worst."], "search": "The learned potential PET-MAD relaxed 124 starts, and then 64 changes to the lowest. Some were set aside, as it bonded to a spectator (21 starts); one of the slab's atoms left its site (11 starts); a spectator rose out of contact with the slab (1 start). Another learned potential relaxed the lowest again. DFT relaxed 5 of the proposed structures.", "reaction": "CH3(g) → CH3*", "its_energy_eV": {"covered": {"r²SCAN+rVV10": -1.63, "optB88-vdW": -1.81, "RPBE": -1.16, "signs": "agree"}, "clean": {"rev-vdW-DF2": -2.13, "r²SCAN+rVV10": -1.94, "optB88-vdW": -2.14, "RPBE": -1.8}}, "rise_from_the_clean_face_eV": {"r²SCAN+rVV10": 0.31, "RPBE": 0.63, "signs": "agree"}, "in_rev-vdW-DF2": {"bonded": "C to 1 Al", "bonded_on_the_clean_face": "C to 1 Al", "bonds_to_the_slab_Å": {"C1–Al(s)": [1.97]}, "own_bonds_Å": {"C1–H2": 1.1, "C1–H3": 1.1, "C1–H4": 1.1}, "bader_charge_e": -0.68, "bader_charges_e": {"C1": -0.72, "H2": 0.01, "H3": 0.01, "H4": 0.02}, "work_function_eV": {"the_layer_alone": 4.97, "with_it": 5.01}, "to_the_nearest_spectators_Å": ["H3–Br(l) 2.68", "H4–Br(l) 3.14", "C1–Br(l) 3.30"], "structure_Å": "C1 0.00 0.00 2.13; H2 0.35 0.90 2.66; H3 -1.10 0.01 2.12; H4 0.33 -0.89 2.70; Al(s) 0.78 0.00 0.32; Br(l) -2.24 -2.32 1.43; Br(l) 1.26 -3.48 1.21; Br(l) 2.81 1.57 1.44"}, "notes_on_the_results": {"doubts": ["CH3*, with the layer, moves an atom of the slab by about 2.14 Å, so it doesn't simply lie on the face as that was cut."]}, "run_times": ["a search for a fragment's layers with the learned potential PET-MAD (100 atoms): 2,437 s on 16 vCPUs (AMD EPYC).", "anneals by molecular dynamics, and relaxations with a learned potential, and not DFT (94 atoms): 85 s on one shared H100.", "relaxations with a learned potential, and not DFT, 2 runs (94 to 98 atoms): 1 to 3 s each on one shared H100.", "rev-vdW-DF2 relaxation of a slab in our DFT code, 10 runs (94 to 98 atoms): 61 to 130 s each on 16 vCPUs (AMD EPYC, Intel Xeon).", "rev-vdW-DF2 single point on a slab in our DFT code, with a search for lower electronic states, 5 runs (94 to 98 atoms): 25 to 407 s each on 16 vCPUs (AMD EPYC, Intel Xeon).", "a search for a fragment's poses with the learned potential PET-MAD (88 atoms): 122 s on 16 vCPUs (Intel Xeon).", "a search for a fragment's poses among spectators with the learned potential PET-MAD (98 atoms): 715 s on 16 vCPUs (AMD EPYC).", "r²SCAN+rVV10 single point on a slab in our DFT code, with a search for lower electronic states, 3 runs (94 to 98 atoms): 201 to 249 s each on 16 vCPUs (AMD EPYC, Intel Xeon).", "optB88-vdW single point on a slab in our DFT code, with a search for lower electronic states, 3 runs (94 to 98 atoms): 45 to 72 s each on 16 vCPUs (AMD EPYC).", "RPBE single point on a slab in our DFT code, with a search for lower electronic states, 3 runs (94 to 98 atoms): 35 to 69 s each on 16 vCPUs (AMD EPYC).", "rev-vdW-DF2 force constants of an adsorbate by finite differences in our DFT code (98 atoms): 626 s on 16 vCPUs (AMD EPYC)."]}